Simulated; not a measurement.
{"formula": "La4Zn2O", "space_group": "I4/mmm", "property": "orbital make-up of the electronic states", "method": {"name": "r²SCAN, with Löwdin's projections of the states", "program": "our DFT code", "known_error": "In our tests on 61 crystals, our DFT code and VASP agreed within 0.05 eV on a centre and 1 point on a share nine times in ten, but another choice of orbitals often changes a share by 10 to 60% of itself, and typically moves a centre by 0.1 eV, or by 0.3 for an early metal's d and 0.7 for a metal's p."}, "notes": ["Our DFT code projects the states on free atoms' orbitals, made orthogonal by Löwdin's method, and our own script averages over energy, so counts and shares are approximate.", "A shell's centre is the mean energy of the middle 80% of its filled states, over all its element's atoms, and its marks are the means around their 10% and 90% points. Its count includes its share of the bonds, so a formally empty shell has one too.", "What a shell has below the lowest energy that is counted, as in the 2s bands of N, O and F, is left out, so its count can be short.", "In our tests against measurement (in arXiv:1505.05245 and arXiv:2007.11150), r²SCAN put the d states of Zn and Cd 1.6 to 3.2 eV too high.", "Energies are from the Fermi level, and states are counted down to −12 eV, or −17 for Zn 3d. A shell may have gaps between its marks, so its centre is a mean and needn't be a level. Weight in a distant band can pull a mark far out, and the centre too.", "Densities of states are of both spins, and are converged to about 5%, except beside narrow peaks and in dips. Those at the Fermi level are averaged over about 0.1 eV, so beside a steep edge they take in its tail.", "The rest of the states lies in shells that aren't named, such as most elements' outer s, or in no orbital, as between the atoms. Most metals' empty p shells aren't projected on, so their neighbours' counts and shares take in part of that weight.", "The d shell of La is wide enough to take in part of the neighbours' states, so its weight in the filled states and at the Fermi level can be too high.", "The f shell of La is empty in the free atom, so its count is mixed in from other states, and its weight in the filled states and at the Fermi level depends much on the projection."], "structure": {"cell": {"a": 5.061, "c": 14.74}, "sites": [["La", "4c", 0, 0.5, 0], ["La", "4e", 0, 0, 0.1839], ["Zn", "4e", 0, 0, 0.3808], ["O", "2a", 0, 0, 0]], "relaxed_in": "r²SCAN", "starting_structure": "a calculated one from the Alexandria database"}, "values": {"filled_shells": {"La 5d": {"electrons_per_atom": 2.3, "centre_eV": -1.54, "lower_mark_eV": -5.0, "upper_mark_eV": -0.4}, "La 4f": {"electrons_per_atom": 0.1, "centre_eV": -1.82, "lower_mark_eV": -5.3, "upper_mark_eV": -0.2}, "Zn 3d": {"electrons_per_atom": 9.9, "centre_eV": -7.25, "lower_mark_eV": -7.4, "upper_mark_eV": -7.2}, "O 2p": {"electrons_per_atom": 4.7, "centre_eV": -5.22, "lower_mark_eV": -5.9, "upper_mark_eV": -4.3}}, "states_at_the_fermi_level_per_eV_per_atom": 0.41, "mean_states_per_eV_per_atom_in_ranges_from_the_fermi_level": {"−1.5 to 0 eV": 0.81, "−0.3 to 0 eV": 0.42, "0 to 0.3 eV": 0.47, "0 to 1.5 eV": 1.39}, "shares_at_the_fermi_level_percent": {"La 5d": 68, "La 4f": 11, "the rest": 21}, "states_at_the_fermi_level_per_eV_per_atom_of_its_element": {"La 5d": 0.49, "La 4f": 0.077, "Zn 3d": 0.007, "O 2p": 0.012}}, "ground_state": {"method": "r²SCAN", "program": "our DFT code", "energy_above_hull_meV_per_atom": 40, "magnetic_order": "none"}, "notes_on_the_results": {"notes": ["Within 1.5 eV of the Fermi level the density of states, per eV and atom and averaged over about 0.1 eV, is highest (4.77) at the upper end of that range. Within 1.5 eV of the Fermi level it is lowest (0.40) at +0.05 eV."]}, "run_times": {"this_property": ["Our DFT code, r²SCAN single point with density of states (7 atoms, 8×8×8 k-mesh, 14×14×14 k-mesh for the density of states): 19 s on 16 vCPUs (AMD EPYC)."]}}